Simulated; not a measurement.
{"formula": "K2AgCl2F2", "space_group": "Cmce", "property": "magnetic ordering temperature, exchange couplings and magnons", "method": {"name": "r²SCAN fit to collinear orders' energies, with a classical Monte Carlo", "program": "The DFT code and UppASD 6.0.2", "known_error": "Our tests had too few crystals with such spins to give its error."}, "notes": ["These values belong to the calculated collinear order, which may well not be the real one, and another order would have others.", "The couplings are from the energies of collinear orders, with the relaxed crystal held. 15 runs were made, in cells of up to 28 atoms. The k-meshes have 32 to 64 points.", "The model leaves out anisotropy, which can hold a collinear order against a small gain.", "The Curie–Weiss temperature is much rougher than an ordering temperature, and can have the wrong sign where couplings compete.", "A coupling's neighbours are the number of such pairs that an atom of its first site has, on average.", "With the same couplings, quantum spins S would have mean-field and Curie–Weiss temperatures (S + 1)/S times as large as these classical ones.", "The remaining notes are on the crystal's structure and ground state.", "r²SCAN can choose the wrong magnetic order, or give one to a crystal that really has none."], "caution": "Some of these results are doubtful; see the notes after them.", "structure": {"cell": {"a": 15.089, "b": 6.397, "c": 6.374}, "sites": [["K", "8d", 0.3772, 0, 0], ["Ag", "4a", 0, 0, 0], ["Cl", "8d", 0.1641, 0, 0], ["F", "8f", 0, 0.2126, 0.2539]], "relaxed_in": "r²SCAN", "starting_structure": "a calculated one, made by putting other elements into a structure from the Materials Project or the Crystallography Open Database and relaxing it with the learned potential PET-OMat"}, "values": {"neel_temperature_K": null, "mean_field_temperature_K": null, "curie_weiss_temperature_K": 76, "model_keeps_the_order": false, "magnon_bandwidth_meV": null, "mean_spins_with_what_they_induce_μB": {"Ag": 1.0}, "chief_couplings": [{"pair": "Ag–Ag", "distance_Å": 4.52, "neighbours": 4, "J_meV": 7.21}, {"pair": "Ag–Ag", "distance_Å": 6.37, "neighbours": 2, "J_meV": 0.17}, {"pair": "Ag–Ag", "distance_Å": 6.4, "neighbours": 2, "J_meV": 0.17}, {"pair": "Ag–Ag", "distance_Å": 9.03, "neighbours": 2, "J_meV": -4.94}]}, "ground_state": {"method": "r²SCAN", "program": "dft", "energy_above_hull_meV_per_atom": 0, "magnetic_order": "antiferromagnetic", "kind_of_order_is_decided_in_this_method": false}, "notes_on_the_results": {"notes": ["They are fitted to E = −Σ J e·e over pairs of unit vectors, so a positive J favours parallel spins. There are 6 couplings, out to 9.0 Å, which take in those of longer bonds. Of the couplings, 2 are too small to tell from none, and taken as none. The fit has no separate term for one bond within that reach, at 9.03 Å, so its coupling is either missing or taken in by others. The fit misses the energies by 0.15 meV per spin, where those energies span 29 meV per spin. Divalent silver is like divalent copper, for which KCuF₃ came out over four times too warm, and it has hardly been tested here.", "All of one atom's couplings add up to: Ag +19.6 meV.", "Cooled in UppASD, the model ends in a spiral or canted state, 0.57 meV per spin below this order. That gain is 5.5% of the cooled state's energy. In that state the Ag–Ag pairs at 4.52 Å that are parallel in this order have a mean cosine of +0.76, and the Ag–Ag pairs at 9.03 Å that are parallel in this order have a mean cosine of +0.15.", "In a classical Monte Carlo (UppASD) the cooled state orders at 3.9 K, against 80 K in mean field. Since that state isn't the collinear order that was calculated, neither of its temperatures is given as a value. In one direction its order has next to no stiffness, since its layers or chains are hardly coupled or since couplings cancel, and a lone layer or chain of such spins never quite orders. So the Monte Carlo's figure is only an estimate: the temperature at which the order spreads across the finite sample that was simulated, or across one of its layers. Whether and where the real crystal orders would depend on its anisotropy and on quantum fluctuations, which are left out.", "The remaining notes are on the crystal's structure and ground state.", "The magnetic order is undecided, since the lowest states are too close to rank with confidence.", "The gap depends on the order: in r²SCAN and on the same k-points, another state, with a net moment of 1.0 μB per formula unit, has a gap that is 0.07 eV narrower.", "Without a U, the gap in r²SCAN of a compound with moments on an open d shell can be several times too narrow."]}, "run_times": {"this_property": ["r²SCAN single point, 14 runs (spin-polarised): from 18 s (28 atoms, 32 k-points) to 37 s (28 atoms, 40 k-points) on 16 vCPUs (Intel Xeon), summing to 6.3 min.", "r²SCAN single point (14 atoms, 64 k-points, spin-polarised): 31 s on 4 vCPUs (Intel Xeon).", "UppASD, classical Heisenberg Monte Carlo temperature scan with the model's ground state (4 spins and 20 couplings per cell, supercells of some thousands of spins): 43 s on 16 vCPUs (AMD EPYC).", "Together these used 1.9 vCPU-hours."]}}